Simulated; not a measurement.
{"formula": "Cu2HgGeS4", "space_group": "Pmn2_1", "property": "elastic stiffness", "method": {"name": "r²SCAN, from the stresses under strains of about 1% with the atoms relaxed, at 0 K", "program": "dft", "known_error": "In our tests of r²SCAN on semiconductors and insulators without moments, the bulk modulus was typically 6% from the measured one (167 crystals), and the shear modulus 4%, mostly too high (57)."}, "notes": ["The constants are the independent ones, in Voigt's notation, with x along a and y in the plane of a and b.", "The first three moduli are a polycrystal's, as Hill's means of Reuss's and Voigt's bounds, and they give the sound speeds and the Debye temperature. The hydrostatic bulk modulus is a single crystal's, in the limit of zero pressure. The minimum conductivity is Cahill's estimate of what vibrations alone would carry in the same solid fully disordered, at high temperature, and isn't the crystal's.", "An elastically stable crystal can still have unstable vibrations.", "The values leave out spin–orbit coupling.", "The remaining notes are on the crystal's structure and ground state.", "The ground state's two gaps alone don't show whether spin–orbit coupling has inverted the bands.", "r²SCAN puts Cu's and Ag's filled d levels too high, so such a compound's gap is typically 0.6 to 1.1 eV too narrow, and can close."], "values": {"bulk_modulus_GPa": 75.5, "shear_modulus_GPa": 29.3, "young_modulus_GPa": 77.8, "poisson_ratio": 0.33, "elastically_stable": true, "elastic_constants_GPa": {"C11": 117, "C12": 59.1, "C13": 48.7, "C22": 111, "C23": 45.8, "C33": 146, "C44": 24.6, "C55": 25.7, "C66": 26.6}, "density_g_per_cm3": 5.51, "hydrostatic_bulk_modulus_GPa": 75.3, "bulk_modulus_bounds_GPa": [75.3, 75.7], "shear_modulus_bounds_GPa": [28.5, 30.1], "universal_anisotropy_index": 0.29, "bulk_over_shear_modulus": 2.58, "young_moduli_along_x_y_z_GPa": [80.7, 77.9, 120], "linear_compressibilities_along_x_y_z_per_TPa": [4.42, 5.08, 3.78], "longitudinal_sound_speed_km_per_s": 4.56, "transverse_sound_speed_km_per_s": 2.31, "mean_sound_speed_km_per_s": 2.58, "debye_temperature_K": 284, "minimum_lattice_thermal_conductivity_W_per_m_K": 0.69}, "measured": ["Measured: density 5.526 g/cm³ (wurtz-stannite, 300 K, X-ray).", "Measured: density 5.5185 g/cm³ (high-temperature orthorhombic, calculated from X-ray cell)."], "structure": {"cell": {"a": 7.705, "b": 6.544, "c": 6.315}, "sites": [["Cu", "4b", 0.2494, 0.17, 0], ["Hg", "2a", 0, 0.3448, 0.4949], ["Ge", "2a", 0, 0.6776, 0.0033], ["S", "2a", 0, 0.3433, 0.0911], ["S", "2a", 0, 0.7089, 0.6479], ["S", "4b", 0.2297, 0.8447, 0.1381]], "relaxed_in": "r²SCAN", "starting_structure": "a calculated one from the Materials Project"}, "ground_state": {"method": "r²SCAN", "program": "dft", "energy_above_hull_meV_per_atom": 1, "magnetic_order": "none"}, "run_times": {"this_property": ["r²SCAN relaxation in a fixed cell for the elastic constants, 6 runs (16 atoms, 648 k-points): from 3.1 min to 7.5 min (both of those: 5 steps) on 16 vCPUs, summing to 30 min."]}}